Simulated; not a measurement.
{"formula": "NiRuS4", "space_group": "P2_1/c", "property": "Mössbauer parameters", "of": {"nucleus": "99Ru"}, "method": {"name": "r²SCAN", "program": "dft", "known_error": "In our tests its isomer shifts missed 11 measured ones by 0.06 mm/s on average, of a range of 1.9."}, "notes": ["The parameters are for atoms at rest. Velocities are for the γ ray of 89.4 keV. The coupling is eQVzz, for the excited level's tabulated quadrupole moment Q of +231 mb (Stone, IAEA, INDC(NDS)-0833, 2021).", "The hyperfine field rests on the calculated magnetic order, leaves out its orbital and dipolar parts, which can be as large, and isn't given as a value. In our tests on two oxides, with parallel spins, it was 0.9 and 2.9 times the measured one.", "The isomer shift is against Ru metal, from the density at the nucleus by a straight line that is fitted to the measured shifts of 11 sites. Four of those are complex ions, which we calculated in salts of our own choice. We haven't compared this nucleus's calculated couplings with measured ones.", "The gradients are those of the magnetic state, whose order, uneven filling of the orbitals or slight distortion can give a site a gradient or an asymmetry that the structure's symmetry forbids.", "A range runs over a site's atoms, which the magnetic state makes differ.", "The remaining notes are on the crystal's structure and ground state.", "r²SCAN's large moments can open a gap in a chalcogenide or pnictide of Fe, Co or Ni that is really a metal, as FeSe is, though a real gap may also be over twice as wide.", "r²SCAN can choose the wrong magnetic order, or give one to a crystal that really has none."], "values": {"sites": {"Ru": {"isomer_shift_mm_per_s": -0.47, "quadrupole_coupling_mm_per_s": {"from": -0.3, "to": -0.27}, "Vzz_1e21_V_per_m2": {"from": -3.84, "to": -3.43}, "asymmetry": {"from": 0.18, "to": 0.36}, "contact_hyperfine_field_T": null}}}, "structure": {"cell": {"a": 5.663, "b": 5.66, "c": 5.662, "beta": 89.88}, "sites": [["Ni", "2a", 0, 0, 0], ["Ru", "2d", 0.5, 0, 0.5], ["S", "4e", 0.1103, 0.1055, 0.604], ["S", "4e", 0.396, 0.6114, 0.6122]], "relaxed_in": "r²SCAN", "starting_structure": "a calculated one from the Materials Project"}, "ground_state": {"method": "r²SCAN", "program": "dft", "energy_above_hull_meV_per_atom": 14, "magnetic_order": "antiferromagnetic"}, "notes_on_the_results": {"notes": ["At Ru the calculation gives a contact hyperfine field of size 0.2 to 0.6 T.", "By Löwdin's projections, Ru's d orbitals hold 7.33 electrons, and dxy + dx²−y² − (dxz + dyz)/2 − dz² is −0.15, with z along the axis of Vzz. These counts move charge from anions to cations, so they compare only between sites with like neighbours, and to about 0.03 electron. A positive imbalance makes Vzz more positive, but uneven p orbitals, which aren't counted, often outweigh it."]}, "run_times": {"this_property": ["r²SCAN single point with electric field gradients (24 atoms, 5×5×5 k-mesh, spin-polarised): 39 s on 16 vCPUs (AMD EPYC).", "r²SCAN single point (24 atoms, 5×5×5 k-mesh, spin-polarised): 56 s on 16 vCPUs (AMD EPYC).", "Together these used 25 vCPU-minutes."]}}